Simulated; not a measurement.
{"series": "Oxygen vacancies in amorphous In–Zn oxide (In:Zn = 1:2)", "what_changes": "the site, named by the metals about the O that was taken out", "about": "These values are gathered from the members' own records, and the series may have further members that aren't given here. A pair of members is compared in the methods that have both. The methods disagree on it if two put it in opposite orders, each by more than any stated margin, and it's otherwise too close to tell if one is within that margin. Signs are counted likewise. A percentage is null where the mean size is within the margin. Agreement between methods doesn't show that they're right.", "quantities": [{"quantity": "the level (+2/0) from the conduction edge, in eV", "methods_and_checks": ["Plane-wave PAW DFT, in periodic amorphous cells of about 72 metal atoms that a learned potential quenched and r²SCAN relaxed. r²SCAN found the structures, and the hybrids are single points there. DD-PBE0 has 1/ε∞ of exact exchange, and HISS is a double range-separated hybrid. \"HSE06, relaxed\" is no single point, but has each structure converged again in HSE06. At each charge DFT relaxed starting structures about the site, and for a full shell that stayed there a learned potential proposed more. The lowest form at the site was taken, which needn't be the lowest in the cell. Where hops were searched, it then settled, step by step, into any lower minimum that it reaches with its electrons kept, either over less than 0.2 eV or, if that minimum is no hop away, by a way no higher than its lowest hop. Values are for the settled form unless they say otherwise. A vacancy lies at that O site of the perfect film which is left over when all O are matched to those by the least movement, so it can move while trapped electrons stay on some of the same metals. An ionised one often settles at another site, and its main level then includes that move. Annealing, which wasn't done, would let an ionised one find lower sites and the glass close up further about it, and so raise its levels. A formation energy has the Fermi level at the conduction edge, counts O from ½O₂ and H from ½H₂ at rest, and has Kumagai and Oba's correction for a charge's images. A level (q/q′) is the Fermi level at which those charges tie. Levels are counted from the same method's conduction edge in the perfect cell, with its atoms at rest, so a negative one is in the gap and a positive one in the band. A site that has no such form, as one that traps nothing, has no value. From each method's conduction edge, 29 levels lay on average 0.57 eV higher in r²SCAN than in the RPA with G₀W₀'s edge, and 0.40 higher in HSE06 (19 and 14% of G₀W₀'s gap). DD-PBE0's and HISS's differed from the RPA's by 2 and 5% of it (root mean squares), though their gaps are 17% wider. In a larger sample r²SCAN's offset from the RPA was about 60% greater in Ga₂O₃ than in In-rich films, and HSE06's 35% (from seven and eight levels), so both probably understate a fall in levels with Ga. Shallow forms may ionise in a larger cell, and are commonest in films with little Ga. We found no measured thermodynamic level or formation energy of this defect in an amorphous film, so those and their trends with composition are unchecked. In crystalline ZnO, each method makes the vacancy deep, with no stable +1 charge, as is observed. Its filled level's depth there was 32% (1.0 eV) less than its absorption peak's energy in HSE06, which misses our bar of 0.8 eV, and 9 to 11% less in DD-PBE0 and HISS. With no bar set, 53 neutral vacancies' filled levels in amorphous InGaZnO₄ were compared with the mean optical depths of states in two sorts of transistor, which were put down to vacancies only by comparison with DFT. On average HSE06's were 17 and 31% too shallow, DD-PBE0's 36 and 13% too deep, and HISS's within 15%. HSE06's gap of amorphous InGaZnO₄ is 21% under measured ones, and DD-PBE0's and HISS's are 8 to 9% over."], "members": [{"member": "cell 1, site 131 (In2Zn3)", "note": "Its trapped form is shallow in r²SCAN.", "r²SCAN": 0.84, "HSE06": 0.66, "DD-PBE0": 0.37, "HISS": 0.41, "HSE06, relaxed": 0.63}, {"member": "cell 1, site 143 (In2Zn2)", "note": "Its trapped form is shallow in r²SCAN.", "r²SCAN": 0.45, "HSE06": 0.21, "DD-PBE0": -0.07, "HISS": -0.07, "HSE06, relaxed": 0.15}, {"member": "cell 1, site 154 (In2Zn2)", "note": "Its trapped form is shallow in r²SCAN.", "r²SCAN": 0.71, "DD-PBE0": 0.26, "HISS": 0.27, "HSE06, relaxed": 0.54}, {"member": "cell 1, site 98 (In4)", "r²SCAN": 0.08, "HSE06": -0.18, "DD-PBE0": -0.47, "HISS": -0.51, "HSE06, relaxed": -0.2}, {"member": "cell 2, site 115 (In3Zn)", "r²SCAN": 0.7, "HSE06": 0.51, "DD-PBE0": 0.21, "HISS": 0.23}, {"member": "cell 2, site 138 (InZn3)", "note": "Its defect led to a lower form of the cell.", "r²SCAN": 0.61, "HSE06": 0.47, "DD-PBE0": 0.17, "HISS": 0.23}, {"member": "cell 2, site 94 (InZn3)", "r²SCAN": 0.2, "HSE06": -0.05, "DD-PBE0": -0.35, "HISS": -0.46, "HSE06, relaxed": -0.07}, {"member": "cell 2, site 96 (In2Zn2)", "r²SCAN": 0.41, "HSE06": 0.26, "DD-PBE0": -0.04, "HISS": 0.03}, {"member": "cell 3, site 136 (In2Zn2)", "note": "Its trapped form is shallow in r²SCAN.", "r²SCAN": 0.51, "DD-PBE0": 0.0, "HISS": -0.05, "HSE06, relaxed": 0.25}, {"member": "cell 3, site 138 (In2Zn2)", "note": "Its trapped form is shallow in r²SCAN.", "r²SCAN": 0.4, "HSE06": 0.17, "DD-PBE0": -0.12, "HISS": -0.15, "HSE06, relaxed": 0.14}, {"member": "cell 3, site 80 (Zn4)", "r²SCAN": 0.7, "HSE06": 0.55, "DD-PBE0": 0.25, "HISS": 0.2, "HSE06, relaxed": 0.51}, {"member": "cell 3, site 97 (In2Zn2)", "note": "Its defect led to a lower form of the cell.", "r²SCAN": 0.77, "HSE06": 0.53, "DD-PBE0": 0.23, "HISS": 0.2, "HSE06, relaxed": 0.5}, {"member": "cell 4, site 102 (Zn5)", "note": "Its trapped form is shallow in r²SCAN.", "r²SCAN": 1.06, "HSE06": 0.97, "HISS": 0.74, "HSE06, relaxed": 0.94}, {"member": "cell 4, site 141 (InZn3)", "r²SCAN": 0.45, "HSE06": 0.23, "DD-PBE0": -0.08, "HISS": -0.15, "HSE06, relaxed": 0.18}, {"member": "cell 4, site 146 (In2Zn)", "r²SCAN": 0.51, "HSE06": 0.37, "DD-PBE0": 0.07, "HISS": 0.16, "HSE06, relaxed": 0.32}, {"member": "cell 4, site 88 (In2Zn)", "r²SCAN": 0.63, "HSE06": 0.47, "DD-PBE0": 0.17, "HISS": 0.19, "HSE06, relaxed": 0.46}, {"member": "cell 5, site 111 (InZn3)", "note": "Its trapped form is shallow in r²SCAN.", "r²SCAN": 0.38, "HSE06": 0.2, "DD-PBE0": -0.1, "HISS": -0.15, "HSE06, relaxed": 0.16}, {"member": "cell 5, site 127 (Zn4)", "r²SCAN": 0.34, "HSE06": 0.15, "DD-PBE0": -0.15, "HISS": -0.09, "HSE06, relaxed": 0.12}, {"member": "cell 5, site 74 (InZn3)", "note": "Its trapped form is shallow in r²SCAN.", "HSE06": 0.16, "DD-PBE0": -0.14, "HISS": -0.23, "HSE06, relaxed": 0.12}, {"member": "cell 5, site 81 (In4)", "note": "It traps nothing in r²SCAN."}, {"member": "cell 6, site 117 (In2Zn2)", "HSE06": 0.13, "DD-PBE0": -0.17, "HISS": -0.18, "HSE06, relaxed": 0.1}, {"member": "cell 6, site 130 (Zn3)", "r²SCAN": 0.0, "HSE06": -0.2, "DD-PBE0": -0.51, "HISS": -0.53, "HSE06, relaxed": -0.23}, {"member": "cell 6, site 135 (InZn2)", "r²SCAN": 0.34, "HSE06": 0.11, "DD-PBE0": -0.2, "HISS": -0.16, "HSE06, relaxed": 0.07}, {"member": "cell 6, site 146 (In2Zn2)", "r²SCAN": 0.51, "DD-PBE0": -0.06, "HISS": -0.14, "HSE06, relaxed": 0.22}, {"member": "cell 7, site 103 (In3Zn2)", "r²SCAN": 1.06, "HSE06": 0.81, "DD-PBE0": 0.52, "HISS": 0.5, "HSE06, relaxed": 0.78}, {"member": "cell 7, site 108 (InZn3)", "note": "Its defect led to a lower form of the cell.", "r²SCAN": 0.14, "HSE06": -0.13, "DD-PBE0": -0.43, "HISS": -0.63, "HSE06, relaxed": -0.16}, {"member": "cell 7, site 140 (In2Zn2)", "r²SCAN": 1.1, "HSE06": 0.97, "HISS": 0.73, "HSE06, relaxed": 0.95}, {"member": "cell 7, site 91 (In3Zn)", "note": "It traps nothing in r²SCAN."}]}, {"quantity": "the level (+2/0) from the conduction edge once each charge has made the most downhill of its lowest few hops, if any, in eV", "methods_and_checks": ["Plane-wave PAW DFT, in periodic amorphous cells of about 72 metal atoms that a learned potential quenched and r²SCAN relaxed. r²SCAN found the structures, and the hybrids are single points there. DD-PBE0 has 1/ε∞ of exact exchange, and HISS is a double range-separated hybrid. \"HSE06, relaxed\" is no single point, but has each structure converged again in HSE06. At each charge DFT relaxed starting structures about the site, and for a full shell that stayed there a learned potential proposed more. The lowest form at the site was taken, which needn't be the lowest in the cell. Where hops were searched, it then settled, step by step, into any lower minimum that it reaches with its electrons kept, either over less than 0.2 eV or, if that minimum is no hop away, by a way no higher than its lowest hop. Values are for the settled form unless they say otherwise. A vacancy lies at that O site of the perfect film which is left over when all O are matched to those by the least movement, so it can move while trapped electrons stay on some of the same metals. An ionised one often settles at another site, and its main level then includes that move. Annealing, which wasn't done, would let an ionised one find lower sites and the glass close up further about it, and so raise its levels. A formation energy has the Fermi level at the conduction edge, counts O from ½O₂ and H from ½H₂ at rest, and has Kumagai and Oba's correction for a charge's images. A level (q/q′) is the Fermi level at which those charges tie. Levels are counted from the same method's conduction edge in the perfect cell, with its atoms at rest, so a negative one is in the gap and a positive one in the band. A site that has no such form, as one that traps nothing, has no value. From each method's conduction edge, 29 levels lay on average 0.57 eV higher in r²SCAN than in the RPA with G₀W₀'s edge, and 0.40 higher in HSE06 (19 and 14% of G₀W₀'s gap). DD-PBE0's and HISS's differed from the RPA's by 2 and 5% of it (root mean squares), though their gaps are 17% wider. In a larger sample r²SCAN's offset from the RPA was about 60% greater in Ga₂O₃ than in In-rich films, and HSE06's 35% (from seven and eight levels), so both probably understate a fall in levels with Ga. Shallow forms may ionise in a larger cell, and are commonest in films with little Ga. We found no measured thermodynamic level or formation energy of this defect in an amorphous film, so those and their trends with composition are unchecked. In crystalline ZnO, each method makes the vacancy deep, with no stable +1 charge, as is observed. Its filled level's depth there was 32% (1.0 eV) less than its absorption peak's energy in HSE06, which misses our bar of 0.8 eV, and 9 to 11% less in DD-PBE0 and HISS. With no bar set, 53 neutral vacancies' filled levels in amorphous InGaZnO₄ were compared with the mean optical depths of states in two sorts of transistor, which were put down to vacancies only by comparison with DFT. On average HSE06's were 17 and 31% too shallow, DD-PBE0's 36 and 13% too deep, and HISS's within 15%. HSE06's gap of amorphous InGaZnO₄ is 21% under measured ones, and DD-PBE0's and HISS's are 8 to 9% over."], "members": [{"member": "cell 1, site 131 (In2Zn3)", "note": "Its trapped form is shallow in r²SCAN.", "r²SCAN": 0.84, "HSE06": 0.66, "DD-PBE0": 0.37, "HISS": 0.41, "HSE06, relaxed": 0.63}, {"member": "cell 1, site 143 (In2Zn2)", "note": "Its trapped form is shallow in r²SCAN.", "r²SCAN": 0.79, "HSE06": 0.61, "DD-PBE0": 0.33, "HISS": 0.36, "HSE06, relaxed": 0.55}, {"member": "cell 1, site 154 (In2Zn2)", "note": "Its trapped form is shallow in r²SCAN.", "r²SCAN": 0.71, "DD-PBE0": 0.26, "HISS": 0.27, "HSE06, relaxed": 0.54}, {"member": "cell 1, site 98 (In4)", "r²SCAN": 0.5, "HSE06": 0.27, "DD-PBE0": -0.02, "HISS": -0.1, "HSE06, relaxed": 0.25}, {"member": "cell 2, site 115 (In3Zn)", "HSE06": 1.4, "DD-PBE0": 1.1, "HISS": 1.13}, {"member": "cell 2, site 138 (InZn3)", "note": "Its defect led to a lower form of the cell.", "r²SCAN": 0.7, "HSE06": 0.54}, {"member": "cell 2, site 94 (InZn3)", "r²SCAN": 0.47, "DD-PBE0": -0.06, "HISS": -0.08}, {"member": "cell 2, site 96 (In2Zn2)", "r²SCAN": 0.41, "HSE06": 0.26, "DD-PBE0": -0.04, "HISS": 0.03}, {"member": "cell 3, site 136 (In2Zn2)", "note": "Its trapped form is shallow in r²SCAN.", "r²SCAN": 0.85, "HSE06": 0.66, "DD-PBE0": 0.37, "HISS": 0.44, "HSE06, relaxed": 0.62}, {"member": "cell 3, site 138 (In2Zn2)", "note": "Its trapped form is shallow in r²SCAN.", "HSE06": 0.38, "DD-PBE0": 0.09, "HISS": 0.11, "HSE06, relaxed": 0.36}, {"member": "cell 3, site 80 (Zn4)", "r²SCAN": 0.8, "HSE06": 0.66, "DD-PBE0": 0.36, "HSE06, relaxed": 0.64}, {"member": "cell 3, site 97 (In2Zn2)", "note": "Its defect led to a lower form of the cell.", "r²SCAN": 0.77, "HSE06": 0.53, "DD-PBE0": 0.23, "HISS": 0.2, "HSE06, relaxed": 0.5}, {"member": "cell 4, site 102 (Zn5)", "note": "Its trapped form is shallow in r²SCAN.", "r²SCAN": 1.06, "HSE06": 0.97, "HISS": 0.74, "HSE06, relaxed": 0.94}, {"member": "cell 4, site 141 (InZn3)", "r²SCAN": 0.55, "HSE06": 0.36, "DD-PBE0": 0.05, "HISS": 0.01, "HSE06, relaxed": 0.33}, {"member": "cell 4, site 146 (In2Zn)", "r²SCAN": 0.51, "HSE06": 0.37, "DD-PBE0": 0.07, "HISS": 0.16, "HSE06, relaxed": 0.32}, {"member": "cell 4, site 88 (In2Zn)", "r²SCAN": 0.63, "HSE06": 0.47, "DD-PBE0": 0.17, "HISS": 0.19, "HSE06, relaxed": 0.46}, {"member": "cell 5, site 111 (InZn3)", "note": "Its trapped form is shallow in r²SCAN.", "HSE06": 0.51, "DD-PBE0": 0.21, "HISS": 0.19}, {"member": "cell 5, site 127 (Zn4)", "r²SCAN": 0.72, "HSE06": 0.55, "DD-PBE0": 0.25, "HISS": 0.27, "HSE06, relaxed": 0.53}, {"member": "cell 5, site 74 (InZn3)", "note": "Its trapped form is shallow in r²SCAN.", "HSE06": 0.16, "DD-PBE0": -0.14, "HISS": -0.23, "HSE06, relaxed": 0.12}, {"member": "cell 6, site 117 (In2Zn2)", "r²SCAN": 0.68, "HSE06": 0.4, "DD-PBE0": 0.1, "HISS": 0.11, "HSE06, relaxed": 0.37}, {"member": "cell 6, site 130 (Zn3)", "r²SCAN": 0.0, "HSE06": -0.19, "DD-PBE0": -0.5, "HISS": -0.47, "HSE06, relaxed": -0.22}, {"member": "cell 6, site 135 (InZn2)", "r²SCAN": 0.43, "HSE06": 0.27, "DD-PBE0": -0.03, "HISS": -0.01, "HSE06, relaxed": 0.25}, {"member": "cell 6, site 146 (In2Zn2)", "r²SCAN": 0.51, "DD-PBE0": -0.06, "HISS": -0.14, "HSE06, relaxed": 0.22}, {"member": "cell 7, site 103 (In3Zn2)", "r²SCAN": 1.06, "HSE06": 0.81, "DD-PBE0": 0.52, "HISS": 0.5, "HSE06, relaxed": 0.78}, {"member": "cell 7, site 108 (InZn3)", "note": "Its defect led to a lower form of the cell.", "r²SCAN": 0.65, "HSE06": 0.44, "DD-PBE0": 0.14, "HISS": 0.1}, {"member": "cell 7, site 140 (In2Zn2)", "r²SCAN": 1.1, "HSE06": 0.97, "HISS": 0.73, "HSE06, relaxed": 0.95}]}, {"quantity": "the level (+2/0) from the conduction edge with both charges at the chosen site, before any settling elsewhere, in eV"}, {"quantity": "the formation energy at charge +2, in eV", "methods_and_checks": ["Plane-wave PAW DFT, in periodic amorphous cells of about 72 metal atoms that a learned potential quenched and r²SCAN relaxed. r²SCAN found the structures, and the hybrids are single points there. DD-PBE0 has 1/ε∞ of exact exchange, and HISS is a double range-separated hybrid. \"HSE06, relaxed\" is no single point, but has each structure converged again in HSE06. At each charge DFT relaxed starting structures about the site, and for a full shell that stayed there a learned potential proposed more. The lowest form at the site was taken, which needn't be the lowest in the cell. Where hops were searched, it then settled, step by step, into any lower minimum that it reaches with its electrons kept, either over less than 0.2 eV or, if that minimum is no hop away, by a way no higher than its lowest hop. Values are for the settled form unless they say otherwise. A vacancy lies at that O site of the perfect film which is left over when all O are matched to those by the least movement, so it can move while trapped electrons stay on some of the same metals. An ionised one often settles at another site, and its main level then includes that move. Annealing, which wasn't done, would let an ionised one find lower sites and the glass close up further about it, and so raise its levels. A formation energy has the Fermi level at the conduction edge, counts O from ½O₂ and H from ½H₂ at rest, and has Kumagai and Oba's correction for a charge's images. A level (q/q′) is the Fermi level at which those charges tie. Levels are counted from the same method's conduction edge in the perfect cell, with its atoms at rest, so a negative one is in the gap and a positive one in the band. A site that has no such form, as one that traps nothing, has no value. From each method's conduction edge, 29 levels lay on average 0.57 eV higher in r²SCAN than in the RPA with G₀W₀'s edge, and 0.40 higher in HSE06 (19 and 14% of G₀W₀'s gap). DD-PBE0's and HISS's differed from the RPA's by 2 and 5% of it (root mean squares), though their gaps are 17% wider. In a larger sample r²SCAN's offset from the RPA was about 60% greater in Ga₂O₃ than in In-rich films, and HSE06's 35% (from seven and eight levels), so both probably understate a fall in levels with Ga. Shallow forms may ionise in a larger cell, and are commonest in films with little Ga. We found no measured thermodynamic level or formation energy of this defect in an amorphous film, so those and their trends with composition are unchecked. In crystalline ZnO, each method makes the vacancy deep, with no stable +1 charge, as is observed. Its filled level's depth there was 32% (1.0 eV) less than its absorption peak's energy in HSE06, which misses our bar of 0.8 eV, and 9 to 11% less in DD-PBE0 and HISS. With no bar set, 53 neutral vacancies' filled levels in amorphous InGaZnO₄ were compared with the mean optical depths of states in two sorts of transistor, which were put down to vacancies only by comparison with DFT. On average HSE06's were 17 and 31% too shallow, DD-PBE0's 36 and 13% too deep, and HISS's within 15%. HSE06's gap of amorphous InGaZnO₄ is 21% under measured ones, and DD-PBE0's and HISS's are 8 to 9% over."], "members": [{"member": "cell 1, site 131 (In2Zn3)", "note": "Its own metals are In3Zn2.", "r²SCAN": 1.95, "HSE06": 2.05, "DD-PBE0": 2.66, "HISS": 3.07, "HSE06, relaxed": 2.09}, {"member": "cell 1, site 143 (In2Zn2)", "r²SCAN": 2.87, "HSE06": 3.24, "DD-PBE0": 3.85, "HISS": 4.45, "HSE06, relaxed": 3.28}, {"member": "cell 1, site 154 (In2Zn2)", "note": "Its own metals are In3Zn2.", "r²SCAN": 1.91, "HSE06": 1.98, "DD-PBE0": 2.6, "HISS": 3.01, "HSE06, relaxed": 2.02}, {"member": "cell 1, site 98 (In4)", "r²SCAN": 3.17, "HSE06": 3.34, "DD-PBE0": 3.96, "HISS": 4.46, "HSE06, relaxed": 3.39}, {"member": "cell 2, site 115 (In3Zn)", "r²SCAN": 2.77, "HSE06": 2.88, "DD-PBE0": 3.5, "HISS": 3.84, "HSE06, relaxed": 2.93}, {"member": "cell 2, site 138 (InZn3)", "note": "Its defect led to a lower form of the cell.", "r²SCAN": 2.09, "HSE06": 2.27, "DD-PBE0": 2.88, "HISS": 3.25, "HSE06, relaxed": 2.33}, {"member": "cell 2, site 94 (InZn3)", "r²SCAN": 2.58, "HSE06": 2.83, "DD-PBE0": 3.45, "HISS": 4.04, "HSE06, relaxed": 2.87}, {"member": "cell 2, site 96 (In2Zn2)", "note": "Its own metals are In4.", "r²SCAN": 1.78, "HSE06": 1.79, "DD-PBE0": 2.41, "HISS": 2.71}, {"member": "cell 3, site 136 (In2Zn2)", "r²SCAN": 2.73, "HSE06": 2.98, "DD-PBE0": 3.59, "HISS": 4.2, "HSE06, relaxed": 3.05}, {"member": "cell 3, site 138 (In2Zn2)", "r²SCAN": 2.87, "HSE06": 3.05, "DD-PBE0": 3.67, "HISS": 4.06, "HSE06, relaxed": 3.12}, {"member": "cell 3, site 80 (Zn4)", "note": "Its own metals are In2Zn2.", "r²SCAN": 2.05, "HSE06": 2.19, "DD-PBE0": 2.81, "HISS": 3.35, "HSE06, relaxed": 2.27}, {"member": "cell 3, site 97 (In2Zn2)", "note": "Its defect led to a lower form of the cell.", "r²SCAN": 1.83, "HSE06": 1.97, "DD-PBE0": 2.59, "HISS": 3.05, "HSE06, relaxed": 2.01}, {"member": "cell 4, site 102 (Zn5)", "note": "Its own metals are InZn3.", "r²SCAN": 1.33, "HSE06": 1.35, "DD-PBE0": 1.97, "HISS": 2.25, "HSE06, relaxed": 1.41}, {"member": "cell 4, site 141 (InZn3)", "r²SCAN": 2.13, "HSE06": 2.39, "DD-PBE0": 3.0, "HISS": 3.54, "HSE06, relaxed": 2.48}, {"member": "cell 4, site 146 (In2Zn)", "note": "Its own metals are InZn3.", "r²SCAN": 2.0, "HSE06": 2.08, "DD-PBE0": 2.69, "HISS": 2.89, "HSE06, relaxed": 2.18}, {"member": "cell 4, site 88 (In2Zn)", "note": "Its own metals are In2Zn2.", "r²SCAN": 1.9, "HSE06": 2.01, "DD-PBE0": 2.62, "HISS": 2.96, "HSE06, relaxed": 2.05}, {"member": "cell 5, site 111 (InZn3)", "r²SCAN": 2.55, "HSE06": 2.8, "DD-PBE0": 3.41, "HISS": 3.89, "HSE06, relaxed": 2.88}, {"member": "cell 5, site 127 (Zn4)", "r²SCAN": 3.1, "HSE06": 3.32, "DD-PBE0": 3.94, "HISS": 4.32, "HSE06, relaxed": 3.38}, {"member": "cell 5, site 74 (InZn3)", "r²SCAN": 2.11, "HSE06": 2.35, "DD-PBE0": 2.97, "HISS": 3.52, "HSE06, relaxed": 2.43}, {"member": "cell 5, site 81 (In4)", "note": "Its own metals are In3Zn.", "r²SCAN": 2.68, "HSE06": 2.93, "DD-PBE0": 3.55, "HISS": 4.08, "HSE06, relaxed": 2.98}, {"member": "cell 6, site 117 (In2Zn2)", "r²SCAN": 3.06, "HSE06": 3.29, "DD-PBE0": 3.91, "HISS": 4.32, "HSE06, relaxed": 3.34}, {"member": "cell 6, site 130 (Zn3)", "r²SCAN": 2.98, "HSE06": 3.23, "DD-PBE0": 3.85, "HISS": 4.32, "HSE06, relaxed": 3.28}, {"member": "cell 6, site 135 (InZn2)", "note": "Its own metals are InZn3.", "r²SCAN": 2.74, "HSE06": 3.06, "DD-PBE0": 3.68, "HISS": 4.08, "HSE06, relaxed": 3.12}, {"member": "cell 6, site 146 (In2Zn2)", "r²SCAN": 2.24, "HSE06": 2.53, "DD-PBE0": 3.15, "HISS": 3.66, "HSE06, relaxed": 2.57}, {"member": "cell 7, site 103 (In3Zn2)", "note": "Its own metals are In2Zn2.", "r²SCAN": 1.67, "HSE06": 1.93, "DD-PBE0": 2.55, "HISS": 3.07, "HSE06, relaxed": 1.97}, {"member": "cell 7, site 108 (InZn3)", "note": "Its defect led to a lower form of the cell.", "r²SCAN": 3.45, "HSE06": 3.68, "DD-PBE0": 4.29, "HISS": 4.78, "HSE06, relaxed": 3.73}, {"member": "cell 7, site 140 (In2Zn2)", "r²SCAN": 1.15, "HSE06": 1.19, "DD-PBE0": 1.8, "HISS": 2.07, "HSE06, relaxed": 1.23}, {"member": "cell 7, site 91 (In3Zn)", "note": "Its own metals are Zn4.", "r²SCAN": 1.84, "HSE06": 2.06, "DD-PBE0": 2.66, "HISS": 3.07, "HSE06, relaxed": 2.08}], "agreement": {"margin": 0.05, "all methods": {"on_each_member's_sign": {"agree": 28, "disagree": 0}, "on_each_pair's_order": {"agree": 325, "disagree": 20, "too_close_to_tell": 33}}, "HSE06 against r²SCAN": {"on_each_member's_sign": {"agree": 28, "disagree": 0}, "on_each_pair's_order": {"agree": 344, "disagree": 2, "too_close_to_tell": 32}, "mean_difference": 0.187, "mean_absolute_difference_as_percent_of_the_mean_size": 8.0, "mean_absolute_difference_in_changes_between_members_as_percent_of_their_mean_size": 15.6}, "DD-PBE0 against r²SCAN": {"on_each_member's_sign": {"agree": 28, "disagree": 0}, "on_each_pair's_order": {"agree": 345, "disagree": 2, "too_close_to_tell": 31}, "mean_difference": 0.803, "mean_absolute_difference_as_percent_of_the_mean_size": 34.3, "mean_absolute_difference_in_changes_between_members_as_percent_of_their_mean_size": 15.6}, "HISS against r²SCAN": {"on_each_member's_sign": {"agree": 28, "disagree": 0}, "on_each_pair's_order": {"agree": 327, "disagree": 17, "too_close_to_tell": 34}, "mean_difference": 1.24, "mean_absolute_difference_as_percent_of_the_mean_size": 53.1, "mean_absolute_difference_in_changes_between_members_as_percent_of_their_mean_size": 31.4}, "HSE06, relaxed against r²SCAN": {"on_each_member's_sign": {"agree": 27, "disagree": 0}, "on_each_pair's_order": {"agree": 321, "disagree": 1, "too_close_to_tell": 29}, "mean_difference": 0.249, "mean_absolute_difference_as_percent_of_the_mean_size": 10.5, "mean_absolute_difference_in_changes_between_members_as_percent_of_their_mean_size": 15.1}}}, {"quantity": "the formation energy at charge 0, in eV", "methods_and_checks": ["Plane-wave PAW DFT, in periodic amorphous cells of about 72 metal atoms that a learned potential quenched and r²SCAN relaxed. r²SCAN found the structures, and the hybrids are single points there. DD-PBE0 has 1/ε∞ of exact exchange, and HISS is a double range-separated hybrid. \"HSE06, relaxed\" is no single point, but has each structure converged again in HSE06. At each charge DFT relaxed starting structures about the site, and for a full shell that stayed there a learned potential proposed more. The lowest form at the site was taken, which needn't be the lowest in the cell. Where hops were searched, it then settled, step by step, into any lower minimum that it reaches with its electrons kept, either over less than 0.2 eV or, if that minimum is no hop away, by a way no higher than its lowest hop. Values are for the settled form unless they say otherwise. A vacancy lies at that O site of the perfect film which is left over when all O are matched to those by the least movement, so it can move while trapped electrons stay on some of the same metals. An ionised one often settles at another site, and its main level then includes that move. Annealing, which wasn't done, would let an ionised one find lower sites and the glass close up further about it, and so raise its levels. A formation energy has the Fermi level at the conduction edge, counts O from ½O₂ and H from ½H₂ at rest, and has Kumagai and Oba's correction for a charge's images. A level (q/q′) is the Fermi level at which those charges tie. Levels are counted from the same method's conduction edge in the perfect cell, with its atoms at rest, so a negative one is in the gap and a positive one in the band. A site that has no such form, as one that traps nothing, has no value. From each method's conduction edge, 29 levels lay on average 0.57 eV higher in r²SCAN than in the RPA with G₀W₀'s edge, and 0.40 higher in HSE06 (19 and 14% of G₀W₀'s gap). DD-PBE0's and HISS's differed from the RPA's by 2 and 5% of it (root mean squares), though their gaps are 17% wider. In a larger sample r²SCAN's offset from the RPA was about 60% greater in Ga₂O₃ than in In-rich films, and HSE06's 35% (from seven and eight levels), so both probably understate a fall in levels with Ga. Shallow forms may ionise in a larger cell, and are commonest in films with little Ga. We found no measured thermodynamic level or formation energy of this defect in an amorphous film, so those and their trends with composition are unchecked. In crystalline ZnO, each method makes the vacancy deep, with no stable +1 charge, as is observed. Its filled level's depth there was 32% (1.0 eV) less than its absorption peak's energy in HSE06, which misses our bar of 0.8 eV, and 9 to 11% less in DD-PBE0 and HISS. With no bar set, 53 neutral vacancies' filled levels in amorphous InGaZnO₄ were compared with the mean optical depths of states in two sorts of transistor, which were put down to vacancies only by comparison with DFT. On average HSE06's were 17 and 31% too shallow, DD-PBE0's 36 and 13% too deep, and HISS's within 15%. HSE06's gap of amorphous InGaZnO₄ is 21% under measured ones, and DD-PBE0's and HISS's are 8 to 9% over."], "members": [{"member": "cell 1, site 131 (In2Zn3)", "note": "Its trapped form is shallow in r²SCAN.", "r²SCAN": 3.63, "HSE06": 3.37, "DD-PBE0": 3.39, "HISS": 3.89, "HSE06, relaxed": 3.35}, {"member": "cell 1, site 143 (In2Zn2)", "note": "Its trapped form is shallow in r²SCAN.", "r²SCAN": 3.77, "HSE06": 3.66, "DD-PBE0": 3.71, "HISS": 4.3, "HSE06, relaxed": 3.58}, {"member": "cell 1, site 154 (In2Zn2)", "note": "Its trapped form is shallow in r²SCAN.", "r²SCAN": 3.34, "HSE06": 3.1, "DD-PBE0": 3.12, "HISS": 3.54, "HSE06, relaxed": 3.1}, {"member": "cell 1, site 98 (In4)", "r²SCAN": 3.33, "HSE06": 2.99, "DD-PBE0": 3.01, "HISS": 3.44, "HSE06, relaxed": 2.98}, {"member": "cell 2, site 115 (In3Zn)", "r²SCAN": 4.17, "HSE06": 3.89, "DD-PBE0": 3.91, "HISS": 4.31}, {"member": "cell 2, site 138 (InZn3)", "note": "Its defect led to a lower form of the cell.", "r²SCAN": 3.31, "HSE06": 3.21, "DD-PBE0": 3.22, "HISS": 3.71}, {"member": "cell 2, site 94 (InZn3)", "r²SCAN": 2.97, "HSE06": 2.74, "DD-PBE0": 2.75, "HISS": 3.11, "HSE06, relaxed": 2.73}, {"member": "cell 2, site 96 (In2Zn2)", "r²SCAN": 2.59, "HSE06": 2.31, "DD-PBE0": 2.33, "HISS": 2.77, "HSE06, relaxed": 2.31}, {"member": "cell 3, site 136 (In2Zn2)", "note": "Its trapped form is shallow in r²SCAN.", "r²SCAN": 3.75, "HSE06": 3.55, "DD-PBE0": 3.58, "HISS": 4.09, "HSE06, relaxed": 3.55}, {"member": "cell 3, site 138 (In2Zn2)", "note": "Its trapped form is shallow in r²SCAN.", "r²SCAN": 3.68, "HSE06": 3.4, "DD-PBE0": 3.42, "HISS": 3.76, "HSE06, relaxed": 3.41}, {"member": "cell 3, site 80 (Zn4)", "r²SCAN": 3.44, "HSE06": 3.29, "DD-PBE0": 3.3, "HISS": 3.75, "HSE06, relaxed": 3.29}, {"member": "cell 3, site 97 (In2Zn2)", "note": "Its defect led to a lower form of the cell.", "r²SCAN": 3.37, "HSE06": 3.03, "DD-PBE0": 3.04, "HISS": 3.45, "HSE06, relaxed": 3.02}, {"member": "cell 4, site 102 (Zn5)", "note": "Its trapped form is shallow in r²SCAN.", "r²SCAN": 3.45, "HSE06": 3.29, "DD-PBE0": 3.31, "HISS": 3.73, "HSE06, relaxed": 3.3}, {"member": "cell 4, site 141 (InZn3)", "r²SCAN": 3.03, "HSE06": 2.84, "DD-PBE0": 2.85, "HISS": 3.23, "HSE06, relaxed": 2.85}, {"member": "cell 4, site 146 (In2Zn)", "r²SCAN": 3.03, "HSE06": 2.81, "DD-PBE0": 2.83, "HISS": 3.22, "HSE06, relaxed": 2.82}, {"member": "cell 4, site 88 (In2Zn)", "r²SCAN": 3.16, "HSE06": 2.94, "DD-PBE0": 2.95, "HISS": 3.33, "HSE06, relaxed": 2.96}, {"member": "cell 5, site 111 (InZn3)", "note": "Its trapped form is shallow in r²SCAN.", "r²SCAN": 3.32, "HSE06": 3.2, "DD-PBE0": 3.22, "HISS": 3.6, "HSE06, relaxed": 3.2}, {"member": "cell 5, site 127 (Zn4)", "r²SCAN": 3.78, "HSE06": 3.63, "DD-PBE0": 3.64, "HISS": 4.14, "HSE06, relaxed": 3.62}, {"member": "cell 5, site 74 (InZn3)", "note": "Its trapped form is shallow in r²SCAN.", "r²SCAN": 2.88, "HSE06": 2.67, "DD-PBE0": 2.69, "HISS": 3.06, "HSE06, relaxed": 2.67}, {"member": "cell 6, site 117 (In2Zn2)", "r²SCAN": 3.84, "HSE06": 3.55, "DD-PBE0": 3.56, "HISS": 3.95, "HSE06, relaxed": 3.54}, {"member": "cell 6, site 130 (Zn3)", "r²SCAN": 2.98, "HSE06": 2.83, "DD-PBE0": 2.83, "HISS": 3.25, "HSE06, relaxed": 2.82}, {"member": "cell 6, site 135 (InZn2)", "r²SCAN": 3.42, "HSE06": 3.28, "DD-PBE0": 3.28, "HISS": 3.75, "HSE06, relaxed": 3.26}, {"member": "cell 6, site 146 (In2Zn2)", "r²SCAN": 3.26, "HSE06": 3.01, "DD-PBE0": 3.02, "HISS": 3.39, "HSE06, relaxed": 3.01}, {"member": "cell 7, site 103 (In3Zn2)", "r²SCAN": 3.79, "HSE06": 3.56, "DD-PBE0": 3.58, "HISS": 4.06, "HSE06, relaxed": 3.53}, {"member": "cell 7, site 108 (InZn3)", "note": "Its defect led to a lower form of the cell.", "r²SCAN": 3.72, "HSE06": 3.41, "DD-PBE0": 3.42, "HISS": 3.53, "HSE06, relaxed": 3.41}, {"member": "cell 7, site 140 (In2Zn2)", "r²SCAN": 3.34, "HSE06": 3.13, "DD-PBE0": 3.15, "HISS": 3.53, "HSE06, relaxed": 3.13}], "agreement": {"margin": 0.05, "all methods": {"on_each_member's_sign": {"agree": 26, "disagree": 0}, "on_each_pair's_order": {"agree": 265, "disagree": 11, "too_close_to_tell": 49}}, "HSE06 against r²SCAN": {"on_each_member's_sign": {"agree": 26, "disagree": 0}, "on_each_pair's_order": {"agree": 283, "disagree": 3, "too_close_to_tell": 39}, "mean_difference": -0.218, "mean_absolute_difference_as_percent_of_the_mean_size": 6.4, "mean_absolute_difference_in_changes_between_members_as_percent_of_their_mean_size": 19.5}, "DD-PBE0 against r²SCAN": {"on_each_member's_sign": {"agree": 26, "disagree": 0}, "on_each_pair's_order": {"agree": 284, "disagree": 3, "too_close_to_tell": 38}, "mean_difference": -0.202, "mean_absolute_difference_as_percent_of_the_mean_size": 5.9, "mean_absolute_difference_in_changes_between_members_as_percent_of_their_mean_size": 19.7}, "HISS against r²SCAN": {"on_each_member's_sign": {"agree": 26, "disagree": 0}, "on_each_pair's_order": {"agree": 269, "disagree": 10, "too_close_to_tell": 46}, "mean_difference": 0.213, "mean_absolute_difference_as_percent_of_the_mean_size": 6.7, "mean_absolute_difference_in_changes_between_members_as_percent_of_their_mean_size": 35.4}, "HSE06, relaxed against r²SCAN": {"on_each_member's_sign": {"agree": 24, "disagree": 0}, "on_each_pair's_order": {"agree": 239, "disagree": 1, "too_close_to_tell": 36}, "mean_difference": -0.226, "mean_absolute_difference_as_percent_of_the_mean_size": 6.7, "mean_absolute_difference_in_changes_between_members_as_percent_of_their_mean_size": 19.1}}}, {"quantity": "the barrier of the lowest hop found at charge +2 (the vacancy moves), in eV"}, {"quantity": "the barrier of the lowest hop found at charge 0 (the vacancy moves), in eV"}]}